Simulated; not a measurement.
{"formula": "La2Pd2Ga", "space_group": "C2/m", "property": "Bader charges", "method": {"name": "r²SCAN, with Bader's analysis of the density", "program": "our DFT code", "known_error": "In our tests on over 100 crystals, our DFT code's and VASP's mean charges of an element differed by 0.01 e in the median, and by about 0.3 e at most, in perchlorates, where our DFT code's match a calculation with all the electrons."}, "notes": ["Sites are numbered by element in the order of the structure's list, and are given only where an element's atoms differ by 0.05 e or more.", "A Bader charge is not an oxidation state: in a salt it's usually smaller, and in an alloy it also counts how the atoms share the space.", "Our own script averages the atoms' charges, and gives any maximum of the density on a bond between two like atoms of a non-metal or metalloid to those atoms.", "Electrons between the atoms, as in an electride, count as an atom's unless the density has a maximum there."], "structure": {"cell": {"a": 11.423, "b": 4.374, "c": 10.856, "beta": 119.27}, "sites": [["La", "4i", 0.0073, 0, 0.3353], ["La", "4i", 0.1856, 0, 0.1143], ["Pd", "4i", 0.3542, 0, 0.4357], ["Pd", "4i", 0.4784, 0, 0.12], ["Ga", "4i", 0.2769, 0, 0.6405]], "relaxed_in": "r²SCAN", "starting_structure": "a calculated one from the Alexandria database"}, "values": {"mean_charges_e": {"La": 1.37, "Pd": -1.28, "Ga": -0.19}, "charges_of_unlike_sites_e": {"La1": 1.41, "La2": 1.33, "Pd1": -1.12, "Pd2": -1.43}, "mean_basin_volumes_Å3": {"La": 23.8, "Pd": 26.0, "Ga": 18.7}}, "ground_state": {"method": "r²SCAN", "program": "our DFT code", "energy_above_hull_meV_per_atom": 52, "magnetic_order": "none"}, "notes_on_the_results": {"notes": ["The remaining notes are on the crystal's structure and ground state.", "Another structure of this formula, one from Alexandria in space group Immm, lies 27 meV per atom below the crystal."]}, "run_times": {"this_property": ["Our DFT code, r²SCAN single point with Bader charges (10 atoms, 432 k-points): 33 s on 16 vCPUs (Intel Xeon)."]}}